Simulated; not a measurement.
{"material": "amorphous SiO₂/largely crystalline HfO₂ with an oxide layer of 50% Al and 50% Na", "family": "dipole layers between amorphous silica and largely crystalline hafnia", "design": {"dopant": "Na", "codopant": "Al", "share": 50}, "added_cations_1e14_per_cm2": {"Al": 3.63, "Na": 3.63}, "method": "Learned potentials made this structure. NEP89 quenched the two films, and PET-MAD relaxed them, and then, with every mass set to 25 u, melted the middle of the stack at 5000 K, held it at 3200 K for 4.5 ps, cooled it to 1400 K in 9 ps and then to 100 K, and relaxed it. r²SCAN at 500 eV (PAW, Γ point, dipole correction) then relaxed it for up to 12 steps, towards 0.12 eV/Å. Atoms tagged 0 stayed where the potentials put them, and those tagged 2 moved as one body. The undoped stacks' and crystalline oxides' values were calculated beforehand in the DFT code, with the same PAW files. A threshold shift is the vacuum step of a blank, which is the same stack with a layer of HfO₂, less this stack's.", "check_against_measurements": "This method missed its check: for six elements, differences between mean shifts were 0.32 V off, where 0.25 was allowed and predicting no change gives 0.44. That supports a large change's direction, and not its size. The other quantities are unchecked. Measured with Al alone, in other stacks: +40 mV for each 10¹⁴/cm² (Suarez-Segovia et al., IEEE Electron Device Letters), and +0.12 V for 0.56 nm of its oxide (Zheng et al., IEEE Transactions on Electron Devices, 2022). No measured shift was compared for Na.", "limits": "There is no silicon channel, gate metal or fixed charge, and the layer was put at the interface by hand. The potentials have no explicit long-range electrostatics. PET-MAD's energies favour large dipoles more than r²SCAN's do, so it probably exaggerates differences between layers. The slab's free faces can set its gap. The melt's height is fixed by an assumed volume for each oxide, which the added thickness mostly repeats.", "note": "This is one small glass. Its step scatters from glass to glass by 0.6 to 1.2 V, depending on the layer, so only the mean of many is a prediction. A state's shares are as the DFT code divides it among the atoms, and another division would give other shares.", "zero_of_the_shifts": "The blank only adds HfO₂ to HfO₂, which should shift nothing, yet its vacuum step lies 0.26 ± 0.05 V from that of the stack with no layer, for an unknown cause. So the zero of these shifts is unsure by about that much, and those from the blank were mostly more negative than the measured ones.", "threshold_shift_of_all_cells_V": {"mean": -0.811, "standard_error": 0.077, "cells": 125, "mean_from_the_stack_with_no_layer": -0.545}, "r2SCAN": {"vacuum_step_hafnia_less_silica_eV": 1.357, "slab_gap_eV": 2.432, "highest_filled_state_shares": {"O": 0.95, "Si": 0.0, "Hf": 0.05, "Na": 0.0, "Al": 0.0}, "lowest_empty_state_shares": {"O": 0.69, "Si": 0.23, "Hf": 0.0, "Na": 0.07, "Al": 0.01}, "threshold_shift_V": -2.448, "largest_force_left_eV_per_angstrom": 0.086, "dopants": {"Al": {"effective_coordination_number": 3.75, "oxygen_bond_angstrom": 1.756, "share_of_its_oxygens_on_Si": 0.44, "share_of_its_oxygens_on_Hf": 0.56}, "Na": {"effective_coordination_number": 3.84, "oxygen_bond_angstrom": 2.373, "share_of_its_oxygens_on_Si": 0.41, "share_of_its_oxygens_on_Hf": 0.59}}, "Si_O_Si_bridges": 45, "oxygens_on_one_Si": 6, "O_O_bonds": 0}, "structure_from_the_learned_potentials": {"cell_angstrom": [10.5, 10.5, 28.0], "elements": "O O O Si O O Si Si O O O O O O Si O O Si Si O O O Si O O Si Si Si Si O O O Si Si O O O O O O O O O Si O Si O O O O O O Si Si Si O Si O Si O Si O O Si O Si Si O O O O O O O Hf Hf O O O Hf O O O Hf O Hf Hf O O O O Hf O Hf O O Hf O Hf O Hf O O Hf O Hf O O O O O O Hf O O O O Hf Hf Hf O O O O O Hf O Hf O O O Hf Hf Hf O O Hf O Hf O O O O O O O Na Al O O O Al Al O Al Na O Na O Na", "tags": "0101010001001100011110011111000000101000011100110011001110000000111100112121111221111222211111112111122221221222211122112221111212112112212211211111111111111111", "positions_angstrom": [[1.491, 1.993, 8.65], [2.128, 4.205, 10.018], [9.067, 2.102, 5.145], [5.365, 7.828, 11.324], [9.126, 8.83, 7.302], [2.199, 5.832, 12.029], [10.117, 4.784, 8.026], [3.852, 3.66, 6.314], [1.049, 8.034, 7.369], [4.984, 8.545, 9.919], [8.272, 7.332, 5.302], [5.706, 0.946, 7.872], [7.418, 2.432, 9.214], [0.218, 10.208, 8.885], [5.2, 6.271, 6.928], [8.322, 10.027, 5.107], [3.523, 3.583, 7.874], [0.563, 1.064, 9.688], [1.853, 4.314, 11.64], [0.415, 3.754, 11.988], [6.516, 8.773, 11.924], [2.605, 4.09, 5.401], [10.39, 8.672, 8.305], [3.823, 2.247, 10.111], [9.222, 6.796, 12.323], [8.616, 3.257, 10.016], [7.606, 9.887, 11.395], [6.474, 4.953, 11.716], [1.323, 4.971, 5.776], [8.034, 4.657, 5.498], [4.728, 7.453, 5.922], [4.507, 6.543, 8.376], [7.152, 0.854, 8.623], [3.943, 8.838, 6.218], [2.586, 7.471, 9.899], [4.949, 4.838, 6.224], [9.672, 4.43, 9.523], [9.481, 3.463, 7.322], [6.614, 1.457, 5.426], [8.233, 0.871, 7.404], [0.058, 4.29, 5.036], [7.324, 10.29, 9.8], [2.929, 3.314, 12.38], [3.852, 7.882, 8.999], [1.112, 4.947, 7.404], [1.286, 8.006, 5.756], [1.186, 0.973, 11.168], [5.25, 3.946, 11.348], [4.82, 10.1, 5.791], [6.773, 6.34, 7.189], [7.755, 4.157, 11.046], [10.085, 7.771, 9.672], [9.26, 3.594, 5.705], [5.319, 1.043, 6.281], [2.702, 2.975, 9.154], [3.888, 7.846, 12.134], [4.252, 2.698, 11.662], [9.29, 6.03, 7.387], [9.034, 8.709, 5.678], [0.013, 8.662, 5.028], [8.076, 6.075, 6.305], [2.578, 8.879, 5.368], [1.52, 6.485, 5.279], [8.101, 0.973, 5.781], [5.959, 6.346, 10.988], [2.408, 7.343, 11.52], [9.952, 7.888, 11.369], [1.031, 8.13, 11.866], [3.565, 8.89, 7.797], [4.25, 2.17, 5.885], [4.927, 1.598, 12.57], [7.522, 0.637, 12.354], [6.986, 5.473, 22.265], [8.746, 4.763, 14.829], [4.274, 5.71, 22.365], [1.375, 4.522, 16.957], [0.132, 6.07, 17.14], [3.11, 5.454, 16.841], [10.322, 3.697, 18.16], [4.391, 1.808, 22.405], [8.298, 0.359, 22.407], [7.321, 2.405, 14.392], [0.668, 3.76, 15.228], [9.949, 1.624, 18.363], [0.168, 1.484, 16.41], [7.056, 7.401, 21.579], [1.492, 3.666, 20.796], [5.353, 7.423, 22.798], [0.072, 3.59, 22.384], [5.453, 1.98, 16.803], [2.451, 3.916, 18.922], [10.228, 8.202, 17.71], [5.01, 3.39, 18.858], [3.542, 2.061, 17.951], [8.368, 1.536, 19.858], [6.206, 0.483, 18.804], [9.649, 9.181, 22.2], [2.593, 2.691, 16.414], [4.228, 5.341, 18.442], [5.691, 0.025, 14.661], [1.459, 10.338, 16.644], [8.115, 8.159, 22.972], [8.401, 6.283, 20.434], [9.264, 5.21, 21.959], [5.781, 2.057, 20.972], [6.77, 2.331, 18.314], [2.805, 2.217, 21.323], [4.984, 5.497, 20.55], [10.24, 10.153, 18.29], [2.42, 5.123, 21.802], [3.069, 0.099, 22.564], [8.573, 9.114, 20.49], [6.476, 3.979, 20.817], [1.871, 8.598, 17.683], [3.238, 6.921, 19.356], [3.412, 9.689, 20.23], [10.348, 6.87, 22.445], [4.264, 9.037, 22.034], [6.903, 7.436, 16.679], [5.735, 10.394, 16.636], [4.722, 3.758, 22.88], [5.582, 0.118, 22.525], [8.109, 3.397, 21.863], [10.275, 1.807, 13.799], [0.234, 7.183, 19.368], [9.395, 5.512, 18.755], [1.928, 1.011, 18.701], [9.476, 1.902, 21.742], [7.592, 4.104, 19.173], [0.296, 0.453, 22.352], [2.085, 0.551, 14.871], [9.071, 2.906, 15.18], [6.918, 0.217, 20.899], [3.609, 8.679, 18.496], [0.151, 9.02, 15.909], [2.967, 7.451, 22.26], [1.778, 0.321, 20.831], [5.118, 8.427, 17.185], [1.384, 6.928, 21.053], [5.889, 8.872, 20.632], [0.36, 1.955, 20.276], [0.086, 5.068, 20.411], [0.926, 8.897, 21.168], [8.323, 2.232, 17.068], [5.841, 5.784, 17.331], [6.755, 5.305, 13.214], [5.939, 4.168, 15.337], [0.133, 2.042, 12.138], [7.447, 9.404, 16.642], [9.659, 1.972, 10.376], [8.436, 7.126, 17.874], [1.317, 2.111, 15.114], [6.377, 1.202, 13.57], [3.681, 0.044, 17.238], [8.278, 6.085, 13.782], [5.57, 3.856, 9.046], [7.636, 7.291, 14.862], [3.657, 10.243, 13.608], [9.113, 9.291, 11.524], [8.757, 9.394, 14.738]]}, "structure_after_r2SCAN": {"cell_angstrom": [10.5, 10.5, 28.0], "elements": "O O O Si O O Si Si O O O O O O Si O O Si Si O O O Si O O Si Si Si Si O O O Si Si O O O O O O O O O Si O Si O O O O O O Si Si Si O Si O Si O Si O O Si O Si Si O O O O O O O Hf Hf O O O Hf O O O Hf O Hf Hf O O O O Hf O Hf O O Hf O Hf O Hf O O Hf O Hf O O O O O O Hf O O O O Hf Hf Hf O O O O O Hf O Hf O O O Hf Hf Hf O O Hf O Hf O O O O O O O Na Al O O O Al Al O Al Na O Na O Na", "tags": "0101010001001100011110011111000000101000011100110011001110000000111100112121111221111222211111112111122221221222211122112221111212112112212211211111111111111111", "positions_angstrom": [[1.491, 1.993, 8.65], [2.128, 4.212, 10.04], [9.067, 2.102, 5.145], [5.436, 7.952, 11.31], [9.126, 8.83, 7.302], [2.192, 5.86, 12.032], [10.117, 4.784, 8.026], [3.852, 3.66, 6.314], [1.049, 8.034, 7.369], [5.01, 8.597, 9.881], [8.272, 7.332, 5.302], [5.706, 0.946, 7.872], [7.418, 2.415, 9.213], [0.221, 10.211, 8.82], [5.2, 6.271, 6.928], [8.322, 10.027, 5.107], [3.523, 3.583, 7.874], [0.556, 1.056, 9.639], [1.863, 4.325, 11.68], [0.442, 3.683, 11.96], [6.46, 9.036, 11.918], [2.605, 4.09, 5.401], [10.39, 8.672, 8.305], [3.917, 2.366, 10.13], [9.386, 6.703, 12.103], [8.629, 3.243, 10.007], [7.681, 9.976, 11.338], [6.57, 5.109, 11.702], [1.323, 4.971, 5.776], [8.034, 4.657, 5.498], [4.728, 7.453, 5.922], [4.507, 6.543, 8.376], [7.152, 0.854, 8.623], [3.943, 8.838, 6.218], [2.625, 7.46, 9.906], [4.949, 4.838, 6.224], [9.674, 4.435, 9.515], [9.481, 3.463, 7.322], [6.614, 1.457, 5.426], [8.233, 0.871, 7.404], [0.058, 4.29, 5.036], [7.378, 10.222, 9.71], [2.99, 3.348, 12.396], [3.873, 7.893, 9.008], [1.112, 4.947, 7.404], [1.286, 8.006, 5.756], [1.226, 0.911, 11.08], [5.199, 4.277, 11.343], [4.82, 10.1, 5.791], [6.773, 6.34, 7.189], [7.713, 4.168, 10.964], [10.133, 7.766, 9.629], [9.26, 3.594, 5.705], [5.319, 1.043, 6.281], [2.713, 2.986, 9.181], [3.961, 7.853, 12.104], [4.378, 2.894, 11.667], [9.29, 6.03, 7.387], [9.034, 8.709, 5.678], [0.013, 8.662, 5.028], [8.076, 6.075, 6.305], [2.578, 8.879, 5.368], [1.52, 6.485, 5.279], [8.101, 0.973, 5.781], [6.179, 6.545, 10.982], [2.46, 7.366, 11.536], [10.04, 7.909, 11.303], [1.096, 8.201, 11.813], [3.565, 8.89, 7.797], [4.25, 2.17, 5.885], [5.275, 1.905, 12.495], [7.763, 0.878, 12.047], [7.748, 5.873, 21.912], [9.199, 5.028, 14.719], [5.036, 6.11, 22.012], [2.039, 4.931, 16.537], [0.852, 6.47, 16.768], [3.764, 5.887, 16.496], [11.017, 4.08, 17.74], [5.152, 2.208, 22.052], [9.06, 0.759, 22.054], [7.817, 2.763, 14.12], [1.277, 4.044, 14.757], [10.678, 2.017, 18.04], [0.977, 1.917, 16.127], [7.817, 7.801, 21.226], [2.254, 4.066, 20.443], [6.114, 7.823, 22.445], [0.833, 3.991, 22.031], [6.165, 2.33, 16.49], [3.14, 4.308, 18.517], [10.869, 8.576, 17.39], [5.686, 3.757, 18.513], [4.255, 2.441, 17.592], [9.097, 1.932, 19.505], [6.895, 0.852, 18.479], [10.41, 9.581, 21.847], [3.398, 3.165, 16.004], [4.849, 5.711, 18.139], [6.312, 0.292, 14.432], [2.081, 10.649, 16.227], [8.876, 8.559, 22.619], [9.163, 6.683, 20.081], [10.026, 5.61, 21.606], [6.543, 2.457, 20.619], [7.457, 2.698, 18.011], [3.566, 2.617, 20.97], [5.746, 5.898, 20.197], [11.009, 10.56, 17.894], [3.182, 5.523, 21.449], [3.83, 0.5, 22.211], [9.335, 9.514, 20.137], [7.238, 4.379, 20.464], [2.528, 8.949, 17.288], [3.891, 7.313, 19.046], [4.15, 10.065, 19.873], [11.109, 7.27, 22.092], [5.025, 9.437, 21.681], [7.523, 7.761, 16.399], [6.443, 10.718, 16.403], [5.483, 4.158, 22.526], [6.344, 0.518, 22.172], [8.871, 3.798, 21.51], [10.299, 1.642, 13.672], [0.934, 7.587, 19.009], [10.104, 5.872, 18.407], [2.73, 1.409, 18.42], [10.237, 2.302, 21.389], [8.322, 4.478, 18.795], [1.058, 0.853, 21.999], [2.694, 0.946, 14.452], [9.636, 3.142, 14.915], [7.68, 0.618, 20.546], [4.233, 9.067, 18.145], [0.784, 9.359, 15.529], [3.729, 7.851, 21.907], [2.539, 0.721, 20.478], [5.791, 8.784, 16.924], [2.145, 7.328, 20.7], [6.65, 9.272, 20.278], [1.1, 2.371, 19.909], [0.838, 5.446, 20.032], [1.687, 9.297, 20.815], [9.008, 2.479, 16.76], [6.474, 6.124, 17.047], [6.98, 5.425, 13.176], [6.454, 4.444, 15.236], [0.21, 1.952, 12.084], [8.151, 9.718, 16.361], [9.702, 1.97, 10.264], [9.127, 7.429, 17.492], [2.163, 2.537, 14.882], [6.832, 1.562, 13.391], [4.345, 0.41, 16.837], [8.558, 6.209, 13.641], [5.609, 3.87, 9.095], [8.034, 7.593, 14.528], [4.326, 10.374, 13.497], [9.128, 9.257, 11.497], [9.4, 9.928, 14.437]]}, "run_times": ["melt and quench of 2 cells with the learned potential PET-MAD, 64 runs (160 atoms): 2,497 to 6,176 s each on 4 vCPUs (AMD EPYC, Intel Xeon).", "r²SCAN relaxation, 125 runs (160 atoms): 102 to 936 s each on 16 vCPUs (AMD EPYC, Intel Xeon).", "HSE06 single point, 4 runs (160 atoms): 386 to 855 s each on 16 vCPUs (AMD EPYC, Intel Xeon)."]}